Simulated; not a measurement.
{"formula": "Na2Cu(AsO4)(CO3)", "space_group": "P2_1/m", "property": "Bader charges", "method": {"name": "r²SCAN, with Bader's analysis of the density", "program": "our DFT code", "known_error": "In our tests on over 100 crystals, our DFT code's and VASP's mean charges of an element differed by 0.01 e in the median, and by about 0.3 e at most, in perchlorates, where our DFT code's match a calculation with all the electrons."}, "notes": ["Sites are numbered by element in the order of the structure's list, and are given only where an element's atoms differ by 0.05 e or more.", "A Bader charge is not an oxidation state: in a salt it's usually smaller, and in an alloy it also counts how the atoms share the space.", "Our own script averages the atoms' charges, and gives any maximum of the density on a bond between two like atoms of a non-metal or metalloid to those atoms.", "The remaining notes are on the crystal's structure and ground state.", "r²SCAN can choose the wrong magnetic order, or give one to a crystal that really has none."], "caution": "The crystal's structure or ground state is in some doubt; see the notes after the results.", "values": {"mean_charges_e": {"Na": 0.9, "Cu": 1.46, "C": 2.4, "As": 2.82, "O": -1.21}, "charges_of_unlike_sites_e": {"O1": -1.16, "O2": -1.3, "O3": -1.23, "O4": -1.18, "O5": -1.23, "O6": -1.19}, "mean_basin_volumes_Å3": {"Na": 8.5, "Cu": 8.3, "C": 3.3, "As": 7.8, "O": 16.1}}, "structure": {"cell": {"a": 5.198, "b": 6.554, "c": 8.989, "beta": 91.4}, "sites": [["Na", "4f", 0.2348, 0.0063, 0.2675], ["Cu", "2e", 0.2118, 0.25, 0.8474], ["C", "2e", 0.2797, 0.25, 0.5773], ["As", "2e", 0.7085, 0.25, 0.0751], ["O", "2e", 0.0539, 0.25, 0.6348], ["O", "2e", 0.3156, 0.25, 0.4411], ["O", "2e", 0.3817, 0.25, 0.0495], ["O", "2e", 0.4663, 0.25, 0.6762], ["O", "2e", 0.8438, 0.25, 0.9071], ["O", "4f", 0.2005, 0.5479, 0.8199]], "relaxed_in": "r²SCAN", "starting_structure": "a calculated one from the Materials Project"}, "ground_state": {"method": "r²SCAN", "program": "our DFT code", "energy_above_hull_meV_per_atom": 5, "magnetic_order": "antiferromagnetic"}, "notes_on_the_results": {"notes": ["The basins leave out 3% of the cell, where the density is under 0.001 electrons per bohr³.", "The remaining notes are on the crystal's structure and ground state.", "Without a U, the gap in r²SCAN of a compound with moments on an open d shell can be several times too narrow."]}, "run_times": {"this_property": ["Our DFT code, r²SCAN single point with Bader charges (48 atoms, 60 k-points, spin-polarised): 1.8 min on 16 vCPUs (Intel Xeon)."]}}